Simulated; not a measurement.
{"material": "amorphous SiO₂/largely crystalline HfO₂ with an oxide layer of 75% P and 25% Dy", "family": "dipole layers between amorphous silica and largely crystalline hafnia", "design": {"dopant": "Dy", "codopant": "P", "share": 75}, "added_cations_1e14_per_cm2": {"Dy": 1.81, "P": 5.44}, "method": "Learned potentials made this structure. NEP89 quenched the two films, and PET-MAD relaxed them, and then, with every mass set to 25 u, melted the middle of the stack at 5000 K, held it at 3200 K for 4.5 ps, cooled it to 1400 K in 9 ps and then to 100 K, and relaxed it. r²SCAN in our DFT code at 500 eV (PAW, Γ point, dipole correction) then relaxed it for up to 12 steps, towards 0.12 eV/Å. Atoms tagged 0 stayed where the potentials put them, and those tagged 2 moved as one body. The undoped stacks' and crystalline oxides' values were calculated beforehand in our DFT code, with the same PAW files. A threshold shift is the vacuum step of a blank, which is the same stack with a layer of HfO₂, less this stack's. The learned potential is poor for open 4f shells, so it melted Y in place of Dy, and only the DFT relaxation tells the two apart. There Dy is trivalent, with its 4f electrons held in the core, so their levels are left out of the gap. In trials with P alone, no chain of bonds joined the silica to the hafnia in 3 of 16 cells. The shift of such a cell is that of two separate faces with the oxide between them, and not of a bonded gate stack.", "check_against_measurements": "This method missed its check: for six elements, differences between mean shifts were 0.32 V off, where 0.25 was allowed and predicting no change gives 0.44. That supports a large change's direction, and not its size. The other quantities are unchecked. Measured with Dy alone, in other stacks: about −0.25 V from a 1 nm cap, of which an unknown share reached the interface (Van Elshocht et al., Journal of Vacuum Science and Technology B 27, 209, 2009). No measured shift was compared for P.", "limits": "There is no silicon channel, gate metal or fixed charge, and the layer was put at the interface by hand. The potentials have no explicit long-range electrostatics. PET-MAD's energies favour large dipoles more than r²SCAN's do, so it probably exaggerates differences between layers. The slab's free faces can set its gap. The melt's height is fixed by an assumed volume for each oxide, which the added thickness mostly repeats.", "note": "This is one small glass. Its step scatters from glass to glass by 0.6 to 1.2 V, depending on the layer, so only the mean of many is a prediction. A state's shares are as our DFT code divides it among the atoms, and another division would give other shares.", "caution": "Some of these results are doubtful; see the notes after them.", "zero_of_the_shifts": "The blank only adds HfO₂ to HfO₂, which should shift nothing, yet its vacuum step lies 0.26 ± 0.05 V from that of the stack with no layer, for an unknown cause. So the zero of these shifts is unsure by about that much, and those from the blank were mostly more negative than the measured ones.", "threshold_shift_of_all_cells_V": {"mean": -0.463, "standard_error": 0.103, "cells": 126, "mean_from_the_stack_with_no_layer": -0.189}, "r2SCAN": {"vacuum_step_hafnia_less_silica_eV": -1.074, "slab_gap_eV": 4.371, "highest_filled_state_shares": {"O": 0.96, "Si": 0.0, "Hf": 0.04, "P": 0.0, "Dy": 0.0}, "lowest_empty_state_shares": {"O": 0.42, "Si": 0.0, "Hf": 0.57, "P": 0.0, "Dy": 0.0}, "threshold_shift_V": -0.315, "largest_force_left_eV_per_angstrom": 0.099, "dopants": {"Dy": {"effective_coordination_number": 5.35, "oxygen_bond_angstrom": 2.287, "share_of_its_oxygens_on_Si": 0.11, "share_of_its_oxygens_on_Hf": 0.44}, "P": {"effective_coordination_number": 3.95, "oxygen_bond_angstrom": 1.536, "share_of_its_oxygens_on_Si": 0.09, "share_of_its_oxygens_on_Hf": 0.7}}, "Si_O_Si_bridges": 46, "oxygens_on_one_Si": 4, "O_O_bonds": 0}, "structure_from_the_learned_potentials": {"cell_angstrom": [10.5, 10.5, 30.0], "elements": "O O O Si O O Si Si O O O O O O Si O O Si Si O O O Si O O Si Si Si Si O O O Si Si O O O O O O O O O Si O Si O O O O O O Si Si Si O Si O Si O Si O O Si O Si Si O O O O O O O Hf O O O Hf O O O Hf O O O O Hf Hf Hf O Hf Hf Hf O Hf Hf O Hf O Hf Hf O O O Hf Hf O O O O O Hf O O O Hf O O O Hf Hf O Hf O Hf Hf O O O O O O O O O Hf O O O O O O O O O O P O O O P O P P O O O P O O O O O O P Dy O Dy O", "tags": "00101011101100111000011000001111010101111000110011001100011111110000110021212221121112122211212111211121221221111212221222212111111222112222121211111111111111111111111111", "positions_angstrom": [[1.993, 1.491, 8.82], [4.124, 2.274, 7.424], [1.961, 8.976, 12.296], [9.264, 4.665, 5.899], [8.718, 9.415, 10.426], [5.684, 2.677, 5.392], [4.852, 9.893, 9.492], [3.445, 3.657, 11.164], [8.879, 3.461, 9.64], [8.797, 4.752, 7.454], [7.104, 8.309, 12.21], [0.865, 5.685, 9.56], [2.145, 7.383, 7.884], [10.11, 0.345, 8.576], [6.123, 4.71, 10.629], [9.859, 8.189, 12.321], [3.614, 3.49, 9.584], [0.971, 0.713, 7.813], [4.201, 2.12, 5.818], [4.209, 0.537, 5.456], [8.827, 8.846, 5.909], [3.603, 2.246, 11.904], [8.639, 10.486, 9.204], [0.707, 1.694, 6.53], [6.186, 9.282, 5.888], [2.077, 8.446, 6.651], [9.853, 7.606, 6.219], [4.667, 9.713, 6.276], [4.718, 1.095, 12.021], [4.475, 7.758, 11.842], [8.133, 4.61, 13.572], [6.524, 4.548, 9.045], [0.854, 7.152, 8.848], [9.397, 3.964, 12.865], [7.365, 2.613, 7.523], [4.668, 4.686, 11.375], [4.688, 10.034, 7.865], [3.427, 9.457, 10.162], [1.394, 6.562, 11.985], [0.771, 8.23, 10.053], [4.154, 10.219, 12.631], [10.065, 7.369, 7.845], [2.804, 2.816, 5.245], [7.881, 3.848, 8.44], [7.948, 1.19, 10.059], [8.2, 2.574, 10.821], [1.689, 9.894, 7.256], [1.978, 3.761, 7.522], [9.943, 4.914, 11.685], [6.552, 6.236, 10.936], [3.549, 8.567, 5.976], [7.71, 10.076, 7.912], [3.47, 9.045, 11.748], [0.905, 5.289, 11.138], [2.926, 2.761, 8.39], [8.186, 3.61, 5.226], [1.425, 3.113, 6.136], [5.896, 8.676, 9.858], [8.538, 9.116, 12.035], [8.42, 10.079, 13.302], [5.98, 7.722, 11.195], [9.11, 2.521, 12.151], [5.255, 0.706, 10.49], [0.812, 8.031, 11.671], [9.304, 6.249, 5.482], [7.235, 2.443, 5.9], [7.643, 9.903, 6.302], [7.726, 0.898, 5.61], [6.855, 3.391, 11.271], [1.954, 4.127, 11.486], [0.268, 4.088, 5.566], [0.856, 7.983, 5.667], [8.371, 4.838, 24.721], [10.031, 8.575, 21.061], [1.826, 3.085, 24.345], [1.516, 9.292, 19.684], [8.368, 1.339, 24.717], [0.355, 10.086, 22.96], [9.741, 8.336, 23.247], [4.319, 10.463, 18.969], [5.423, 6.82, 14.491], [0.353, 3.088, 22.958], [8.248, 2.683, 16.822], [7.376, 4.539, 16.584], [9.128, 4.892, 21.118], [3.078, 10.093, 22.762], [7.967, 5.925, 18.739], [1.827, 10.086, 24.348], [1.827, 6.585, 24.341], [7.078, 6.586, 24.349], [1.878, 1.208, 20.679], [2.959, 3.012, 20.629], [4.493, 8.338, 23.244], [3.185, 10.146, 20.533], [3.121, 8.338, 24.714], [7.497, 6.329, 20.69], [8.384, 3.082, 20.63], [5.515, 8.776, 15.996], [7.074, 3.085, 24.346], [1.756, 1.498, 17.728], [5.601, 1.392, 19.349], [0.494, 1.654, 19.264], [0.678, 1.337, 24.774], [6.546, 2.69, 18.052], [3.121, 4.835, 24.712], [9.741, 1.336, 23.246], [8.275, 10.091, 20.665], [5.93, 8.34, 24.774], [5.603, 3.085, 22.956], [3.351, 4.811, 17.057], [1.302, 3.437, 19.66], [9.192, 2.667, 18.712], [6.263, 4.882, 18.38], [3.08, 6.588, 22.758], [4.158, 8.412, 21.126], [5.606, 6.588, 22.959], [4.488, 1.335, 23.246], [0.68, 4.839, 24.771], [5.63, 1.643, 13.294], [8.329, 10.086, 22.763], [7.076, 10.086, 24.346], [9.739, 4.837, 23.246], [8.371, 8.336, 24.719], [3.087, 2.732, 17.011], [0.68, 8.334, 24.772], [3.574, 6.627, 20.473], [6.945, 5.467, 14.866], [4.073, 2.854, 18.864], [5.57, 6.293, 19.781], [9.642, 1.34, 21.066], [6.945, 2.173, 15.255], [8.328, 6.586, 22.763], [0.356, 6.586, 22.952], [5.929, 4.836, 24.771], [7.103, 1.3, 20.716], [3.879, 4.767, 21.124], [4.492, 4.836, 23.242], [5.927, 1.336, 24.772], [3.074, 3.082, 22.759], [3.12, 1.338, 24.722], [6.735, 4.133, 20.248], [8.325, 3.09, 22.762], [7.462, 8.286, 20.739], [5.607, 10.087, 22.953], [4.427, 2.062, 15.583], [3.08, 6.775, 18.499], [3.469, 7.186, 16.08], [0.61, 8.075, 20.031], [5.686, 6.362, 16.875], [1.532, 7.022, 20.634], [8.196, 7.0, 15.254], [5.036, 7.351, 15.89], [1.657, 3.322, 15.705], [0.174, 3.351, 15.44], [2.706, 6.213, 17.136], [9.926, 2.043, 15.656], [9.863, 4.312, 16.342], [9.475, 10.365, 18.832], [8.31, 10.034, 17.853], [8.475, 8.683, 17.173], [4.381, 1.417, 21.096], [10.366, 7.554, 18.831], [1.265, 6.294, 16.753], [8.141, 0.503, 16.685], [5.461, 3.981, 14.361], [5.598, 2.493, 14.636], [9.472, 6.51, 17.152], [0.105, 3.789, 13.946], [7.578, 9.119, 15.051], [7.078, 10.166, 18.782]]}, "structure_after_r2SCAN": {"cell_angstrom": [10.5, 10.5, 30.0], "elements": "O O O Si O O Si Si O O O O O O Si O O Si Si O O O Si O O Si Si Si Si O O O Si Si O O O O O O O O O Si O Si O O O O O O Si Si Si O Si O Si O Si O O Si O Si Si O O O O O O O Hf O O O Hf O O O Hf O O O O Hf Hf Hf O Hf Hf Hf O Hf Hf O Hf O Hf Hf O O O Hf Hf O O O O O Hf O O O Hf O O O Hf Hf O Hf O Hf Hf O O O O O O O O O Hf O O O O O O O O O O P O O O P O P P O O O P O O O O O O P Dy O Dy O", "tags": "00101011101100111000011000001111010101111000110011001100011111110000110021212221121112122211212111211121221221111212221222212111111222112222121211111111111111111111111111", "positions_angstrom": [[1.993, 1.491, 8.82], [4.124, 2.274, 7.424], [1.998, 8.946, 12.306], [9.264, 4.665, 5.899], [8.777, 9.388, 10.372], [5.684, 2.677, 5.392], [4.88, 9.849, 9.481], [3.587, 3.638, 11.151], [8.923, 3.409, 9.58], [8.797, 4.752, 7.454], [7.161, 8.4, 12.212], [0.92, 5.678, 9.529], [2.145, 7.383, 7.884], [10.11, 0.345, 8.576], [6.249, 4.738, 10.678], [9.888, 8.077, 12.256], [3.692, 3.434, 9.574], [0.971, 0.713, 7.813], [4.201, 2.12, 5.818], [4.209, 0.537, 5.456], [8.827, 8.846, 5.909], [3.801, 2.27, 11.95], [8.645, 10.482, 9.187], [0.707, 1.694, 6.53], [6.186, 9.282, 5.888], [2.077, 8.446, 6.651], [9.853, 7.606, 6.219], [4.667, 9.713, 6.276], [4.848, 1.054, 11.99], [4.544, 7.774, 11.886], [8.538, 4.318, 13.623], [6.576, 4.581, 9.083], [0.854, 7.152, 8.848], [9.722, 3.72, 12.777], [7.365, 2.613, 7.523], [4.777, 4.697, 11.354], [4.688, 10.034, 7.865], [3.466, 9.416, 10.172], [1.48, 6.528, 11.957], [0.813, 8.222, 10.052], [4.175, 10.242, 12.622], [10.065, 7.369, 7.845], [2.804, 2.816, 5.245], [7.881, 3.848, 8.44], [7.924, 1.166, 10.039], [8.284, 2.534, 10.785], [1.689, 9.894, 7.256], [1.978, 3.761, 7.522], [10.104, 4.774, 11.626], [6.668, 6.261, 11.014], [3.549, 8.567, 5.976], [7.71, 10.076, 7.912], [3.512, 9.04, 11.767], [1.031, 5.254, 11.091], [2.926, 2.761, 8.39], [8.186, 3.61, 5.226], [1.425, 3.113, 6.136], [5.926, 8.63, 9.85], [8.639, 9.107, 11.974], [8.66, 10.079, 13.228], [6.044, 7.739, 11.232], [9.309, 2.349, 12.009], [5.301, 0.661, 10.446], [0.871, 7.988, 11.662], [9.304, 6.249, 5.482], [7.235, 2.443, 5.9], [7.643, 9.903, 6.302], [7.726, 0.898, 5.61], [7.019, 3.436, 11.311], [2.101, 4.12, 11.44], [0.268, 4.088, 5.566], [0.856, 7.983, 5.667], [8.968, 4.636, 24.492], [10.58, 8.397, 20.824], [2.424, 2.883, 24.116], [2.038, 9.142, 19.427], [8.966, 1.136, 24.488], [0.952, 9.884, 22.731], [10.339, 8.133, 23.017], [4.851, 10.246, 18.741], [5.822, 6.634, 14.287], [0.95, 2.885, 22.729], [8.757, 2.481, 16.619], [7.91, 4.365, 16.458], [9.704, 4.679, 20.887], [3.675, 9.891, 22.533], [8.491, 5.75, 18.551], [2.425, 9.884, 24.118], [2.425, 6.382, 24.112], [7.675, 6.384, 24.12], [2.446, 1.021, 20.459], [3.526, 2.812, 20.394], [5.091, 8.136, 23.014], [3.732, 9.935, 20.308], [3.719, 8.136, 24.484], [8.053, 6.139, 20.503], [8.936, 2.881, 20.403], [5.916, 8.57, 15.832], [7.672, 2.883, 24.117], [2.254, 1.222, 17.5], [6.149, 1.155, 19.129], [1.048, 1.437, 19.057], [1.276, 1.135, 24.544], [7.1, 2.487, 17.88], [3.719, 4.633, 24.482], [10.338, 1.134, 23.017], [8.827, 9.884, 20.456], [6.528, 8.138, 24.545], [6.201, 2.883, 22.726], [3.803, 4.567, 16.82], [1.89, 3.227, 19.371], [9.742, 2.464, 18.492], [6.791, 4.688, 18.218], [3.677, 6.386, 22.528], [4.724, 8.22, 20.898], [6.203, 6.386, 22.73], [5.086, 1.133, 23.017], [1.278, 4.637, 24.542], [5.948, 1.5, 13.138], [8.926, 9.884, 22.533], [7.674, 9.884, 24.116], [10.337, 4.634, 23.017], [8.969, 8.134, 24.49], [3.549, 2.494, 16.827], [1.278, 8.131, 24.543], [4.13, 6.432, 20.261], [7.339, 5.297, 14.785], [4.622, 2.625, 18.636], [6.116, 6.119, 19.572], [10.213, 1.144, 20.842], [7.395, 1.956, 15.07], [8.925, 6.384, 22.534], [0.953, 6.383, 22.723], [6.527, 4.634, 24.541], [7.663, 1.102, 20.496], [4.436, 4.567, 20.887], [5.09, 4.634, 23.012], [6.525, 1.133, 24.543], [3.672, 2.88, 22.529], [3.718, 1.136, 24.492], [7.285, 3.958, 20.071], [8.923, 2.888, 22.532], [7.997, 8.095, 20.568], [6.205, 9.885, 22.724], [4.901, 1.8, 15.466], [3.576, 6.496, 18.302], [3.891, 6.966, 15.895], [1.158, 7.909, 19.784], [6.132, 6.132, 16.64], [2.099, 6.898, 20.427], [8.605, 6.826, 15.089], [5.445, 7.147, 15.688], [2.149, 3.058, 15.454], [0.664, 3.076, 15.217], [3.159, 5.959, 16.941], [10.423, 1.772, 15.478], [10.363, 4.066, 16.096], [10.002, 10.164, 18.606], [8.828, 9.823, 17.653], [8.988, 8.468, 16.986], [4.954, 1.204, 20.867], [10.912, 7.354, 18.603], [1.717, 6.037, 16.577], [8.616, 0.285, 16.493], [5.86, 3.789, 14.299], [6.03, 2.296, 14.51], [9.948, 6.287, 16.943], [0.533, 3.468, 13.712], [7.973, 8.948, 14.945], [7.606, 9.933, 18.592]]}, "notes_on_the_results": {"known_limit": "Where our DFT code holds a lanthanide's 4f shell in the core, it uses pslibrary's PAW files with an added f projector. That projector was set by agreement with VASP, so a repeat in VASP isn't wholly independent. "}, "run_times": ["melt and quench of 2 cells with the learned potential PET-MAD, 64 runs (170 atoms): 3,767 to 6,128 s each on 4 vCPUs (AMD EPYC).", "r²SCAN relaxation in our DFT code, 128 runs (170 atoms): 126 to 942 s each on 16 vCPUs (AMD EPYC, Intel Xeon).", "HSE06 single point in our DFT code, 4 runs (170 atoms): 458 to 932 s each on 16 vCPUs (AMD EPYC, Intel Xeon)."]}